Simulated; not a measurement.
{"formula": "YZrNi4", "space_group": "F-43m", "property": "plasma frequency and Fermi velocity", "method": {"name": "r²SCAN", "program": "The DFT code and BoltzTraP2 26.3.1", "known_error": "In our tests on 28 metals, its plasma frequencies missed the measured ones by 13% in the median and were mostly too high, most of all in the magnets Fe and FeSn, at 1.7 and 2.6 times the measured."}, "notes": ["BoltzTraP2 interpolated the bands from 84 irreducible k-points. The sums over the Fermi surface are at 300 K, without spin–orbit coupling. The plasma frequency is Drude's, unscreened. All electrons are taken to have one mean free path λ, which isn't calculated. Correlations that make electrons heavier are left out."], "structure": {"cell": {"a": 7.016}, "sites": [["Y", "4a", 0, 0, 0], ["Zr", "4c", 0.25, 0.25, 0.25], ["Ni", "16e", 0.6246, 0.6246, 0.6246]], "relaxed_in": "r²SCAN", "starting_structure": "a calculated one from the Alexandria database"}, "values": {"plasma_frequency_eV": 3.36, "rms_fermi_velocity_1e5_m_per_s": 2.85, "resistivity_times_mean_free_path_1e-16_ohm_m2": 13.4}, "ground_state": {"method": "r²SCAN", "program": "dft", "energy_above_hull_meV_per_atom": 76, "magnetic_order": "none"}, "notes_on_the_results": {"notes": ["On their own k-mesh, these sums have 0.76 states per eV and atom at the Fermi level."]}, "run_times": {"this_property": ["r²SCAN single point with band energies, 3 runs (6 atoms, 8×8×8 k-mesh): from 11 s (bands at 45 k-points) to 34 s (bands at 320 k-points) on 4 vCPUs (Intel Xeon), summing to 57 s.", "BoltzTraP2, band interpolation and Boltzmann transport, 2 runs (6 atoms, 6 bands): 4 s (45 irreducible k-points) and 4 s (84 irreducible k-points) on 4 vCPUs (AMD EPYC).", "Together these used 4.3 vCPU-minutes."]}}